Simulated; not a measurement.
{"title": "Infrared bands of the groups that end hydroxylated bixbyite Y₂O₃(111), with 3.1 bridging OH per nm²", "sort": "a face's ending", "surface": "hydroxylated bixbyite Y₂O₃(111), with 3.1 bridging OH per nm²", "series": [{"series": "faces that are ended with OH", "what_changes": "the surface", "here": "hydroxylated bixbyite Y₂O₃(111), with 3.1 bridging OH per nm²"}], "method": {"structures": "The slab was cut from the bulk crystal, with 3 trilayers, of which the lowest is held. Water was split on it, at places that were sought with the learned potential PET-MAD and ranked in r²SCAN+rVV10. Its back has the same ending, which is held too. r²SCAN+rVV10 in our DFT code relaxed the slab. The periodic cell is 14.97 by 14.97 Å at 120°, with about 10 Å of vacuum along z. For this record each method relaxed all but the 49 held atoms again, in that same cell, by our quasi-Newton optimiser on VASP's forces, to 0.015 eV/Å unless a doubt says otherwise.", "dft": "Plane-wave PAW DFT in VASP 6.6.1, with a cutoff of 520 eV, the Γ point alone, Gaussian smearing of 0.01 eV, a dipole correction, and no spin unless a note says so. A value is r²SCAN+rVV10's unless it names another method.", "vibrations": "Each method's force constants are from central differences of its forces, at ±0.03 Å, or ±0.015 Å for an H on C, N, O, F or another H. Only the atoms whose positions are listed move: the top's ending groups, and usually the atoms that hold them. The others are held in place, and atoms that a translation of the slab relates share their constants.", "bands": "A band gathers nearby modes with one assignment, and gives their summed intensity and their mean wavenumber, weighted by the intensities of r²SCAN+rVV10's modes. Another method's modes, and those with every moving H replaced by D, are matched by overlap, and left out where that is poor. Modes under 300 cm⁻¹ aren't given, nor the slab's own, nor most that are dark because like groups move out of phase. A band's coupling is the kinetic energy that the held neighbours would have as free masses, as a share of its own. It's stated from 4%, where the band is less sure, and the band is left out from 8%, or from 30% for a ligand's own motion. Some that are given still lie among the slab's own phonons, and would mix with them.", "assignments": "Our code makes the assignments, by each bond's share of the potential energy and the bends' kinetic energies. Shares are rough for bends, and for bonds in a ring or a bridge, so a name with a share under half is unsure too. “On” lists a group's bonded neighbours, and a dash says nothing of a bond's order. Symmetric and antisymmetric compare a bridge's bonds to like atoms, and otherwise the like bonds of the atom that is named first. A force constant is the Cartesian one between the bond's two atoms, along the bond, and not a valence one.", "intensities": "An intensity is the usual double-harmonic one, per mole of cells, for only the named directions of the field. The normal one is from the slope of the whole cell's dipole, so it includes the slab's screening, and is that for a field in the vacuum. The in-plane one sums both directions, from PBEsol's Born charges by perturbation theory, with no dipole correction. These are rough on so few k-points, and what their sum misses zero by is taken off the slab's own heavy atoms. ", "anharmonicity": "“With anharmonicity” is an estimate for stretches of H, which takes each bond as a Morse oscillator whose exponent is from DFT's forces at ±0.06 Å, with one exponent for all of a carbon's H. It's rough for hydrogen-bonded groups."}, "known_errors": ["Against 27 measured bands of groups on oxides and nitrides, mostly as powders or films, r²SCAN+rVV10's wavenumbers (with anharmonicity for stretches of H, and otherwise harmonic) are a median 1.5% off, or 27 cm⁻¹, with 11 too high. 25 are within 6%, and the worst is 9% off. Of 24 differences of 20 cm⁻¹ or more between like bands, 19 have the right sign, and their median error is 60%. 2 more measured bands couldn't be matched with a calculated one. 1 hadn't finished, and couldn't turn the verdict. That missed our marks, which were a median of 2.5%, nine in ten within 6%, four signs in five, and differences to 50%.", "Intensities weren't checked on surfaces. In 21 measured bands of 8 small gases, r²SCAN+rVV10's are a median 18% off, and lie between 0.7 and 1.6 times the measured ones, which are themselves unsure by 10 to 20%.", "On 10 structures, letting one more shell of atoms move moved the bands above 1200 cm⁻¹ by a median of under 0.1% (at most 0.9%), and moved or split the lower ones by a median 0.7% (at most 7.4%). The former's intensities of over 10 km/mol changed by a median of under 1% (at most 87%).", "On 10 structures, a cutoff of 800 eV with finer grids (or on a metal a finer k-mesh and semicore shells) moved the bands above 1200 cm⁻¹ by a median 0.4% (at most 0.9%), and moved or split the lower ones by a median 0.2% (at most 2.1%). The former's intensities of over 10 km/mol changed by a median 3% (at most 25%).", "Wavenumbers are unscaled, and are for this one structure at rest, with its periodic images moving in phase. Overtones, Fermi resonances, line widths, temperature, other conformers and sites, and coupling to groups that are held are all left out."], "on_this_surface": {"moving_atoms": "H₆O₆", "modes_given": "18 of 36", "bands": [{"assignment": "O–H stretch of OH on three Y", "at": "O127 O128 O129 O130 O131 O132", "modes": 6, "harmonic_per_cm": {"r²SCAN+rVV10": 3811, "rev-vdW-DF2": 3691, "PBEsol": 3721}, "range_per_cm": [3806, 3812], "with_anharmonicity_per_cm": 3624, "harmonic_with_D_per_cm": 2774, "normal_intensity_km_per_mol": {"r²SCAN+rVV10": 60, "rev-vdW-DF2": 58, "PBEsol": 66}, "in_plane_intensity_km_per_mol": {"PBEsol": 0.3}, "bond_Å": {"r²SCAN+rVV10": 0.961, "rev-vdW-DF2": 0.971, "PBEsol": 0.971}, "force_constant_eV_per_Å2": 50.1}, {"assignment": "bend of OH on three Y", "at": "O127 O128 O129 O130 O131 O132", "modes": 6, "harmonic_per_cm": {"r²SCAN+rVV10": 567, "rev-vdW-DF2": 564, "PBEsol": 570}, "range_per_cm": [558, 592], "by_field_per_cm": {"normal": 576, "in_plane": 567}, "harmonic_with_D_per_cm": 422, "normal_intensity_km_per_mol": {"r²SCAN+rVV10": 9.1, "rev-vdW-DF2": 8.2, "PBEsol": 6.8}, "in_plane_intensity_km_per_mol": {"PBEsol": 390}}, {"assignment": "bend of OH on three Y", "at": "O127 O128 O129 O130 O131 O132", "modes": 6, "harmonic_per_cm": {"r²SCAN+rVV10": 502, "rev-vdW-DF2": 497, "PBEsol": 489}, "range_per_cm": [485, 515], "by_field_per_cm": {"normal": 507, "in_plane": 502}, "harmonic_with_D_per_cm": 368, "normal_intensity_km_per_mol": {"r²SCAN+rVV10": 14, "rev-vdW-DF2": 13, "PBEsol": 15}, "in_plane_intensity_km_per_mol": {"PBEsol": 990}}], "strongest_left_out_for_their_coupling": ["symmetric Y–O stretch of OH on three Y", "Y–O stretch of OH on three Y"], "agreement": "rev-vdW-DF2's wavenumbers lie a mean 1.6% below r²SCAN+rVV10's, and it agrees on the order of 1 of 1 pair of bands 20 to 200 cm⁻¹ apart. PBEsol's wavenumbers lie a mean 1.5% below r²SCAN+rVV10's, and it agrees on the order of 1 of 1 pair of bands 20 to 200 cm⁻¹ apart.", "positions_Å": "O127 5.75 11.90 14.32; O128 7.43 14.99 14.32; O129 9.27 11.98 14.32; O130 9.36 18.17 14.46; O131 2.03 11.98 14.46; O132 11.06 8.72 14.46; H133 5.85 11.69 15.25; H134 7.20 15.00 15.25; H135 9.39 12.18 15.25; H136 9.28 18.30 15.41; H137 1.96 11.84 15.41; H138 11.21 8.73 15.41"}, "run_times": ["r²SCAN+rVV10 relaxation in VASP, after a rough warm-up in PBEsol (138 atoms): 3,069 s on 32 vCPUs (AMD EPYC).", "r²SCAN+rVV10 force constants and dipole derivatives by finite differences in VASP, after a rough warm-up in PBEsol, 6 runs (138 atoms): 6,713 to 9,003 s each on 32 vCPUs (AMD EPYC, Intel Xeon).", "rev-vdW-DF2 relaxation in VASP, after a rough warm-up in PBEsol (138 atoms): 1,319 s on 32 vCPUs (AMD EPYC).", "rev-vdW-DF2 force constants and dipole derivatives by finite differences in VASP, after a rough warm-up in PBEsol, 3 runs (138 atoms): 4,673 to 8,111 s each on 32 vCPUs (AMD EPYC, Intel Xeon).", "PBEsol relaxation in VASP, after a rough warm-up in PBEsol (138 atoms): 3,951 s on 32 vCPUs (AMD EPYC).", "PBEsol force constants and dipole derivatives by finite differences in VASP, after a rough warm-up in PBEsol, 2 runs (138 atoms): 3,560 to 5,996 s each on 32 vCPUs (AMD EPYC).", "PBEsol Born charges by perturbation theory in VASP, after a rough warm-up in PBEsol (138 atoms): 12,061 s on 32 vCPUs (AMD EPYC)."]}